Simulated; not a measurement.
{"formula": "CsLiUBr6", "space_group": "P-31c", "property": "relaxed structure and formation energy", "method": {"name": "r²SCAN+U (U = 1 eV on uranium)", "program": "dft", "known_error": "On oxides and halides of Ce and uranium in our tests, it missed measured formation enthalpies by 0.04 eV per atom on average."}, "notes": ["A learned potential took the relaxation's first steps, and DFT finished it. No distortion of lower symmetry was looked for, except any that an order of spins or orbitals brings, so the crystal may be unstable against one.", "The values with spin–orbit coupling rest on a further run, with no atom moved and the spins started along c. All the others leave it out.", "The hull is built from a list of measured and predicted phases of these elements, in the same method. Most of those were relaxed by a learned potential and then loosely by DFT, which in a few left the potential's cell as it was.", "The energies of the metals with a U, and of O₂, F₂ and Cl₂, each have a shift that is fitted to measured formation enthalpies.", "The formation energy is relative to bcc Cs, bcc Li, uranium's fitted energy and solid Br₂.", "Our list of phases has no other structure of this formula, so none was compared.", "The moments on uranium are the spins alone, without the orbital moment, which opposes the spin and is usually as large or larger. The real moments on uranium, and their order, may be quite different, or they may vanish.", "Uranium has no stable isotope, so this crystal is radioactive.", "The formation energy isn't corrected for spin–orbit coupling.", "In our tests on UO₂, CeO₂ and CeF₃, the gap in r²SCAN+U was about 1 to 3 eV too narrow (against the measured gaps in Chen and Kaltsoyannis, J. Phys. Chem. C 126, 11426, 2022; Lukens et al., Chemical Science, 2023; and Itoh et al., Journal of Luminescence, 2009).", "With spin–orbit coupling a gap in r²SCAN+U is usually too narrow, so it needn't be nearer the real one than the gap without.", "r²SCAN+U can choose the wrong magnetic order, or give one to a crystal that really has none."], "caution": "Some of these results are doubtful; see the notes after them.", "values": {"formation_energy_eV_per_atom": -1.77, "energy_above_hull_meV_per_atom": 27, "band_gap_eV": 1.78, "gap_is_direct": false, "least_direct_gap_eV": 1.8, "density_g_per_cm3": 3.89, "volume_Å3_per_atom": 40.7, "magnetic_order": "ferromagnetic", "kind_of_order_is_decided_in_this_method": false, "net_moment_μB_per_formula_unit": 2.0, "band_gap_with_spin_orbit_eV": 1.43, "dimensions_of_bonding": 3, "is_polar": false, "nearest_neighbours_Å": {"Li–Br": 2.78, "U–Br": 2.79, "Cs–Br": 3.64}, "neighbours": {"Cs": "6 Br at 3.64 Å [CsBr₆ octahedron, angles 77 to 103°]", "Li": "6 Br at 2.78 Å [LiBr₆ octahedron, angles 85 to 96°]", "U": "6 Br at 2.79 Å [UBr₆ octahedron, angles 84 to 96°]", "Br": "1 Li at 2.78 Å, 1 U at 2.79 Å and 1 Cs at 3.64 Å"}, "lowest_mixture_of_other_formulas": [{"formula": "Cs2UBr6", "space_group": "I4/mmm", "share_of_atoms": 0.5, "formation_energy_eV_per_atom": -1.912, "structure_is_from": "the Materials Project"}, {"formula": "Li2UBr6", "space_group": "P-31c", "share_of_atoms": 0.5, "formation_energy_eV_per_atom": -1.682, "structure_is_from": "the Materials Project"}], "energy_above_that_mixture_meV_per_atom": 27}, "structure": {"cell": {"a": 7.141, "c": 16.59}, "sites": [["Cs", "2b", 0, 0, 0], ["Li", "2c", "1/3", "2/3", 0.25], ["U", "2d", "2/3", "1/3", 0.25], ["Br", "12i", -0.0016, 0.3654, 0.6526]], "relaxed_in": "r²SCAN+U (U = 1 eV on uranium)", "before_relaxation": {"source": "a calculated one from the Alexandria database", "space_group": "P-31c", "cell": {"a": 7.249, "c": 16.439}, "sites": [["Cs", "2b", 0, 0, 0], ["Li", "2c", "1/3", "2/3", 0.25], ["U", "2d", "2/3", "1/3", 0.25], ["Br", "12i", 0.0013, 0.3733, 0.6515]]}}, "notes_on_the_results": {"notes": ["Through its 6 Br, Li shares edges with 3 U. Through its 6 Br, U shares edges with 3 Li. That count leaves out Cs.", "The magnetic order is undecided, since the lowest states are too close to rank with confidence. The spins lie 7.1 Å or more apart and hardly couple, so they would be paramagnetic at all but the lowest temperatures.", "Occupations of the f shells' natural orbitals, out of 1 for each spin, with U = 1 eV on uranium: U, majority 1.00 × 2, 0.15 × 2, 0.07, 0.04 × 2 and minority 0.09 × 2, 0.08, 0.04 × 2, 0.02, 0.00. These 5f orbitals are found without spin–orbit coupling, which would mix them, so the real states are combinations of them.", "The electrons with a U may settle in several states, and this is the lowest that a search found in this cell.", "The band gap is indirect, from a point near k = (0.61, −0.28, 0.22) to M. At their nearest, the two edges' k-points lie 0.26 Å⁻¹ apart. Both edges of the gap belong to the majority spin. The least direct gap within one spin lies at M. Here k is in the reciprocal axes of the conventional cell."]}, "run_times": {"relaxation_and_ground_state": ["The learned potential PET-OMat, first guess at the structure, which DFT may not use (18 atoms): 9 s on 4 vCPUs (AMD EPYC).", "r²SCAN+U single point, 9 runs (18 atoms): from 11 s (12 k-points, light settings) to 1.9 min (32 k-points, spin-polarised) on 4 vCPUs, summing to 6.5 min.", "r²SCAN+U single point, 4 runs (36 atoms, spin-polarised, light settings): from 20 s (6 k-points) to 53 s (16 k-points) on 16 vCPUs, summing to 2.3 min.", "r²SCAN+U search for the lowest filling of the orbitals, 2 runs (18 atoms, 4 k-points, spin-polarised, light settings): 24 to 30 s each on 4 vCPUs (Intel Xeon).", "r²SCAN+U relaxation, 3 runs (18 atoms, spin-polarised): from 66 s (75 k-points, 2 steps) to 2.1 min (32 k-points, 8 steps) on 16 vCPUs, summing to 4.3 min.", "r²SCAN+U single point with band energies, 3 runs (18 atoms, spin-polarised): from 24 s (12 k-points, bands at 12 k-points) to 71 s (75 k-points, bands at 30 k-points) on 16 vCPUs (Intel Xeon), summing to 2.6 min.", "r²SCAN+U+SOC single point with band energies, 2 runs (18 atoms, 12 k-points): 3.0 min (bands at 12 k-points) and 14 min (with a search for the band edges over many further k-points) on 16 vCPUs (Intel Xeon).", "Together these used 7.6 vCPU-hours."]}}